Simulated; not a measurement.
{"formula": "NaBrO3", "space_group": "P2_13", "property": "sound speeds, the Debye temperature, and rough estimates of the thermal conductivity", "method": {"name": "Christoffel's equation for sound, starting from the crystal as relaxed in BLYP", "program": "dft", "run_in": "BLYP", "by_quantity": ["Debye temperature, longitudinal speed of sound, transverse speed of sound: BLYP, from the elastic constants"], "in_general": "The elastic constants, from strained cells in the ground state's own method, give the speeds and the Debye temperature. Cahill's model gives the conductivity of a glass, and Slack's formula a rough one for the crystal, with no scattering calculated and the anharmonicity guessed from Poisson's ratio. In our test on 51 measured crystals, with r²SCAN's elastic constants, Slack's was typically off by a factor of 2.6, either way. The ground state's own program gives the stresses. Our own scripts fit the elastic constants to them, and apply the published formulas."}, "structure": {"cell": {"a": 6.903}, "sites": [["Na", "4a", 0.0772, 0.0772, 0.0772], ["Br", "4a", 0.4083, 0.4083, 0.4083], ["O", "12b", 0.0074, 0.2117, 0.4001]], "relaxed_in": "BLYP", "starting_structure": "a measured one from the Crystallography Open Database"}, "values": {"longitudinal_sound_speed_of_a_polycrystal_in_km/s": 3.7, "shear_sound_speed_of_a_polycrystal_in_km/s": 2.16, "Debye_mean_of_the_sound_speeds_in_km/s": 2.39, "highest_sound_speed_in_any_direction_in_km/s": 3.7, "lowest_sound_speed_in_any_direction_in_km/s": 2.15, "acoustic_impedance_of_a_polycrystal_in_MRayl": 11.3, "Debye_temperature_from_the_elastic_constants_in_K": 280, "least_lattice_thermal_conductivity_at_300_K_by_Cahill's_model_in_W/(m_K)": 0.65, "lattice_thermal_conductivity_at_300_K_by_Slack's_formula_in_W/(m_K)": 1.1}, "notes_on_the_results": {"notes": ["Sound, from the elastic constants by the DFT code's BLYP: in a polycrystal 3.70 km/s lengthwise and 2.16 in shear, from a bulk modulus of 22.8 GPa, a shear modulus of 14.2 GPa and a density of 3.05 g/cm³. Its acoustic impedance is 11.3 MRayl.", "The three waves' speeds in km/s are 3.70, 2.15 and 2.15 along a. Over all directions they range from 2.15 to 3.70.", "Debye temperature: 280 K, from a mean speed of 2.39 km/s, which is over the single crystal's directions and weights the slowest waves most.", "Cahill's model gives 0.65 W/(m K) at 300 K for the conductivity that its lattice would have as a glass, which is roughly the least that it could have.", "Slack's formula gives 1.1 W/(m K) at 300 K, for 20 atoms in the primitive cell and a Grüneisen parameter of 1.46, which is only guessed from Poisson's ratio, 0.24. No scattering of phonons was calculated."]}, "run_times": {"this_calculation": ["BLYP relaxation in a fixed cell for the elastic constants, 2 runs (20 atoms, 54 k-points, 8 steps): 29 to 49 s each on 16 vCPUs.", "BLYP relaxation in a fixed cell for the elastic constants (20 atoms, 54 k-points, 2 steps): 8 s on 4 vCPUs (AMD EPYC).", "Together these used 21 vCPU-minutes."]}}